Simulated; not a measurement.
{"formula": "C30H30Cl10N6Pu", "space_group": "P-1", "property": "magnetic ordering temperature, exchange couplings and magnons", "method": {"name": "r²SCAN linear response, with a classical Monte Carlo", "program": "The DFT code and UppASD 6.0.2", "known_error": "Our tests had too few crystals with such spins to give its error."}, "notes": ["These values belong to the calculated collinear order, which may well not be the real one, and another order would have others.", "The spins are turned slightly, with all the electrons free to relax, and the energy is mapped on E = −Σ J e·e over pairs of unit vectors, so a positive J favours parallel spins.", "The response is on a k-mesh of 32 points, with 782 empty bands and a smearing of 0.05 eV.", "The remaining notes are on the crystal's structure and ground state.", "A partly filled 5f shell has several states in r²SCAN, and a calculation can end in one that is up to 0.1 eV per atom above the lowest, with another gap and another ranking of the magnetic orders.", "r²SCAN puts the filled 5f levels of plutonium too high and the empty ones too low, so the real gap may be much wider than r²SCAN's. Spin–orbit coupling, which is left out, splits the 5f bands of plutonium, and may change the band gap markedly.", "r²SCAN+rVV10 can choose the wrong magnetic order, or give one to a crystal that really has none."], "caution": "Some of these results are doubtful; see the notes after them.", "values": {"curie_temperature_K": null}, "structure": {"cell": {"a": 7.333, "b": 10.827, "c": 11.848, "alpha": 84.39, "beta": 75.24, "gamma": 89.68}, "sites": [["N", "2i", 0.1566, 0.6422, 0.4284], ["N", "2i", 0.2395, 0.3817, 0.124], ["N", "2i", 0.4011, 0.8452, 0.5387], ["H", "2i", 0.0228, 0.0865, 0.3042], ["H", "2i", 0.0431, 0.2796, 0.6499], ["H", "2i", 0.0628, 0.6379, 0.5102], ["H", "2i", 0.1122, 0.5308, 0.0565], ["H", "2i", 0.1433, 0.3898, 0.2052], ["H", "2i", 0.1751, 0.7289, 0.1491], ["H", "2i", 0.248, 0.9996, 0.3263], ["H", "2i", 0.2661, 0.8051, 0.7142], ["H", "2i", 0.3121, 0.5197, 0.8523], ["H", "2i", 0.3574, 0.5642, 0.5039], ["H", "2i", 0.3669, 0.2308, 0.1879], ["H", "2i", 0.4004, 0.4344, 0.6903], ["H", "2i", 0.428, 0.8013, 0.0116], ["H", "2i", 0.4737, 0.1119, 0.6381], ["H", "2i", 0.5231, 0.7973, 0.5513], ["Pu", "1a", 0, 0, 0], ["C", "2i", 0.0848, 0.9673, 0.5085], ["C", "2i", 0.0927, 0.9111, 0.6184], ["C", "2i", 0.1004, 0.6887, 0.334], ["C", "2i", 0.2244, 0.6931, 0.2243], ["C", "2i", 0.2188, 0.4614, 0.0344], ["C", "2i", 0.2437, 0.9594, 0.414], ["C", "2i", 0.2533, 0.8503, 0.6312], ["C", "2i", 0.3305, 0.5987, 0.4211], ["C", "2i", 0.3306, 0.4533, 0.923], ["C", "2i", 0.3631, 0.2897, 0.1094], ["C", "2i", 0.3999, 0.8974, 0.4314], ["C", "2i", 0.4062, 0.6471, 0.2127], ["C", "2i", 0.4594, 0.6008, 0.3138], ["C", "2i", 0.4641, 0.3592, 0.9042], ["C", "2i", 0.4767, 0.2756, 0.9993], ["Cl", "2i", 0.1037, 0.784, 0.9322], ["Cl", "2i", 0.1112, 0.5572, 0.6984], ["Cl", "2i", 0.2165, 0.116, 0.8132], ["Cl", "2i", 0.2653, 0.9967, 0.1076], ["Cl", "2i", 0.2644, 0.2878, 0.4167]], "relaxed_in": "r²SCAN+rVV10", "starting_structure": "a measured one from the Crystallography Open Database"}, "ground_state": {"method": "r²SCAN+rVV10", "program": "dft", "energy_above_hull_meV_per_atom": 206, "magnetic_order": "ferromagnetic", "kind_of_order_is_decided_in_this_method": false}, "notes_on_the_results": {"notes": ["Because of the f moments of Pu, none of the figures below is given as a value.", "In this calculation it is an insulator. Its spins are Pu 4.00 μB, with what they induce around them. Spin–orbit coupling is left out, and the functional describes the f moments of Pu badly, so what follows may be far from the truth.", "No coupling reaches 0.01 meV, so its spins are as good as free, and there are no values.", "In our tests this response put near neighbours' couplings up to about 4 meV too far in favour of the order that it started from. With couplings as weak as these, that can decide whether the order is stable, and raise its temperature and its magnons' energies and speeds.", "The remaining notes are on the crystal's structure and ground state.", "The ground state's moments on plutonium are the spins alone, without the orbital moments that spin–orbit coupling brings. The real moments on plutonium, and their order, may be quite different, or they may vanish.", "The magnetic order is undecided, since the lowest states are too close to rank with confidence.", "The magnetic order is in doubt, since the runs that ranked the orders may have filled the orbitals differently."]}, "run_times": {"this_property": ["r²SCAN single point (77 atoms, 16 k-points, spin-polarised, light settings): 67 s on 16 vCPUs (AMD EPYC).", "r²SCAN single point with exchange couplings (77 atoms, 32 k-points, spin-polarised): 13 min on 32 vCPUs (Intel Xeon).", "Together these used 7.3 vCPU-hours."]}}